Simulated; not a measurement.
{"formula": "Ti4SnC2P", "space_group": "P-6m2", "property": "relaxed structure and formation energy", "method": {"name": "r²SCAN", "program": "dft", "known_error": "On alloys and other crystals with few anions or none in our tests, it missed measured formation enthalpies by 0.05 eV per atom and volumes by 1.5% on average. Its competing phases and elements may have used any of our builds. Put on one zero, their energies agreed within 0.13 meV per atom in nine of ten, but about one magnetic run in fifty ended in another state."}, "notes": ["A learned potential took the relaxation's first steps, and DFT finished it. No distortion of lower symmetry was looked for, except any that an order of spins or orbitals brings, so the crystal may be unstable against one.", "The values with spin–orbit coupling rest on a further run, with no atom moved. All the others leave it out.", "The hull is built from a list of measured and predicted phases of these elements, in the same method. Most of those were relaxed by a learned potential and then loosely by DFT, which in a few left the potential's cell as it was.", "In our tests the cohesive energies of 22 transition metals missed by 0.4 eV per atom on average, and a compound carries its elements' errors in proportion.", "The states at the Fermi level are averaged over about 0.1 eV.", "A label such as Ti1 counts that element's sites, in the structure's order.", "Our list of phases has no other structure of this formula, so none was compared.", "r²SCAN puts grey tin, the reference for Sn, about 0.1 eV per atom too far below white tin, the metal (against the real difference in Mehl et al., arXiv:2010.07168). So a metal's formation energy can be about 0.1 eV too high for each Sn atom, as our fit to measured intermetallics also finds, with a wide scatter. That changes its energy above the hull only where elemental Sn is a competing phase."], "structure": {"cell": {"a": 3.178, "c": 12.576}, "sites": [["Ti", "2g", 0, 0, 0.3652], ["Ti", "2h", "1/3", "2/3", 0.1847], ["Sn", "1a", 0, 0, 0], ["C", "2i", "2/3", "1/3", 0.2715], ["P", "1d", "1/3", "2/3", 0.5]], "relaxed_in": "r²SCAN", "before_relaxation": {"source": "a calculated one from the Open Quantum Materials Database", "space_group": "P-6m2", "cell": {"a": 3.18, "c": 12.616}, "sites": [["Ti", "2g", 0, 0, 0.3645], ["Ti", "2h", "1/3", "2/3", 0.1841], ["Sn", "1a", 0, 0, 0], ["C", "2i", "2/3", "1/3", 0.271], ["P", "1d", "1/3", "2/3", 0.5]]}}, "values": {"formation_energy_eV_per_atom": -0.976, "energy_above_hull_meV_per_atom": 22, "cohesive_energy_eV_per_atom": 6.05, "band_gap_eV": 0.0, "states_at_fermi_level_per_eV_per_atom": 0.29, "unenhanced_sommerfeld_coefficient_mJ_per_K2_per_mol_of_atoms": 0.69, "density_g_per_cm3": 5.51, "volume_Å3_per_atom": 13.75, "magnetic_order": "none", "formation_energy_with_spin_orbit_eV_per_atom": -0.976, "band_gap_with_spin_orbit_eV": 0.0, "states_at_fermi_level_with_spin_orbit_per_eV_per_atom": 0.29, "dimensions_of_bonding": 3, "is_polar": false, "nearest_neighbours_Å": {"Ti–C": 2.13, "Ti–P": 2.5, "Ti–Sn": 2.96}, "neighbours": {"Ti1": "3 C at 2.18 Å, 3 P at 2.50 Å and 10 Ti (3 at 2.92, 6 at 3.18 and 1 at 3.39 Å) [TiC₃P₃ octahedron, angles 79 to 94°]", "Ti2": "3 C at 2.13 Å, 9 Ti (3 at 2.92 and 6 at 3.18 Å) and 3 Sn at 2.96 Å", "Sn": "6 Ti at 2.96 Å and 6 Sn at 3.18 Å [anticuboctahedron]", "C": "6 Ti (3 at 2.13 and 3 at 2.18 Å)", "P": "6 Ti at 2.50 Å"}, "lowest_mixture_of_other_formulas": [{"formula": "Ti3SnC2", "space_group": "P6_3/mmc", "share_of_atoms": 0.75, "formation_energy_eV_per_atom": -0.892, "structure_is_from": "the Materials Project"}, {"formula": "TiP", "space_group": "P6_3/mmc", "share_of_atoms": 0.25, "formation_energy_eV_per_atom": -1.314, "structure_is_from": "the Materials Project"}], "energy_above_that_mixture_meV_per_atom": 22}, "notes_on_the_results": {"notes": ["Through its 3 C and 3 P, Ti1 shares a face with 1 Ti, edges with 9 Ti, and corners with 9 Ti (Ti–C/P–Ti 137 to 178°). Through its 3 C, Ti2 shares edges with 3 Ti, and corners with 9 Ti (Ti–C–Ti 96 to 178°). That count leaves out Sn.", "The formation energy is relative to ω-Ti (lower in r²SCAN than its usual form), grey Sn, graphite and black P (measured enthalpies usually start from red P or else from white P, which lies higher).", "No lower state came from starting with parallel spins."]}, "run_times": {"relaxation_and_ground_state": ["The learned potential PET-MAD, first guess at the structure, which DFT may not use (8 atoms): 13 s on 4 vCPUs (Intel Xeon).", "r²SCAN single point, 5 runs (8 atoms): from 6 s (363 k-points, light settings) to 18 s (1,024 k-points) on 4 vCPUs (AMD EPYC), summing to 58 s.", "r²SCAN relaxation (8 atoms, 432 k-points, 5 steps): 17 s on 4 vCPUs (AMD EPYC).", "r²SCAN single point with band energies (8 atoms, 576 k-points, bands at 204 k-points): 23 s on 4 vCPUs (AMD EPYC).", "r²SCAN single point with density of states (8 atoms, 243 k-points, 1,944-point k-mesh for the density of states): 15 s on 4 vCPUs (AMD EPYC).", "r²SCAN+SOC single point with density of states (8 atoms, 243 k-points, 1,944-point k-mesh for the density of states): 18 s on 16 vCPUs (AMD EPYC).", "Together these used 13 vCPU-minutes."]}}